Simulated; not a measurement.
{"formula": "LiNbF6", "space_group": "R-3", "property": "Seebeck coefficient against doping and temperature", "of": {"carriers": "electrons"}, "method": {"name": "Boltzmann equation at a constant relaxation time, on HSE06's bands with spin–orbit coupling, as our own script fitted them to its levels and r²SCAN's", "program": "The DFT code and BoltzTraP2 26.3.1", "known_error": "In our only tests with gaps over 1 eV in r²SCAN, on three oxides and TiCoSb, whose gaps reach 2.2 eV, it fell short of all 14 measured coefficients, typically by a third."}, "notes": ["BoltzTraP2 interpolated the bands from 60 k-points that symmetry leaves distinct, and misses further points near the edges by about 2 meV.", "Each mass is that of one parabolic band with as many electrons and the same conductivity or Seebeck coefficient.", "The values without an axis are for grains of all orientations side by side.", "While one sign of carrier conducts, the coefficient depends on how the relaxation time changes with energy, and not on its length. The second set of values has scattering in proportion to the density of states, which in doped crystals missed measurements by more, nearly always falling short, and sometimes had the wrong sign.", "Doping only moves the Fermi level in the static crystal's bands, which is crude at 10²¹ per cm³. Phonon drag and polarons are left out, and whether the crystal can be so doped or so heated isn't calculated.", "The remaining notes are on the crystal's structure and ground state.", "The gap of a halide in r²SCAN is typically 25 to 35% too narrow, by our tests."], "caution": "Some of these results are doubtful; see the notes after them.", "structure": {"cell": {"a": 5.203, "c": 13.611}, "sites": [["Li", "3a", 0, 0, 0], ["Nb", "3b", 0, 0, 0.5], ["F", "18f", 0.0091, 0.4027, 0.2475]], "relaxed_in": "r²SCAN", "starting_structure": "a calculated one from the Materials Project"}, "values": {"net_doping_per_cm3": [1e+18, 1e+19, 1e+20, 1e+21], "seebeck_coefficient_microvolt_per_K": {"300 K": [-860, -662, -463, -265], "600 K": [-899, -701, -502, -303], "900 K": [-915, -716, -518, -318]}, "seebeck_coefficient_with_scattering_by_density_of_states_microvolt_per_K": {"300 K": [-817, -618, -420, -224], "600 K": [-880, -682, -483, -284], "900 K": [-905, -707, -508, -309]}, "seebeck_coefficient_by_axis_microvolt_per_K": {"a": {"300 K": [-848, -650, -452, -253], "600 K": [-889, -691, -492, -293], "900 K": [-907, -708, -510, -310]}, "c": {"300 K": [-874, -675, -477, -279], "600 K": [-909, -710, -512, -312], "900 K": [-922, -724, -526, -326]}}, "conductivity_over_relaxation_time_1e18_per_ohm_m_s": {"300 K": [0.00074, 0.0074, 0.074, 0.7], "600 K": [0.00037, 0.0037, 0.037, 0.36], "900 K": [0.00024, 0.0024, 0.024, 0.23]}, "conductivity_over_relaxation_time_by_axis_1e18_per_ohm_m_s": {"a": {"300 K": [0.0006, 0.006, 0.06, 0.56], "600 K": [0.00027, 0.0027, 0.027, 0.26], "900 K": [0.00017, 0.0017, 0.017, 0.17]}, "c": {"300 K": [0.001, 0.01, 0.1, 0.98], "600 K": [0.00056, 0.0056, 0.055, 0.54], "900 K": [0.00038, 0.0038, 0.038, 0.37]}}, "fermi_level_above_the_conduction_band_bottom_eV": {"300 K": [-0.22, -0.16, -0.1, -0.04], "600 K": [-0.48, -0.36, -0.25, -0.12], "900 K": [-0.76, -0.58, -0.4, -0.22]}, "conductivity_mass_in_electron_masses": {"300 K": [38, 38, 38, 40], "600 K": [77, 77, 77, 79], "900 K": [120, 120, 120, 120]}, "seebeck_mass_in_electron_masses": {"300 K": [17, 17, 17, 17], "600 K": [12, 12, 12, 11], "900 K": [8.7, 8.7, 8.7, 8.5]}, "highest_power_factor_over_relaxation_time_1e10_W_per_m_K2_s": {"300 K": 4.9, "600 K": 3.3, "900 K": 2.4}, "doping_at_that_power_factor_per_cm3": {"300 K": 1e+21, "600 K": 1e+21, "900 K": 1e+21}, "seebeck_coefficient_at_that_power_factor_microvolt_per_K": {"300 K": -265, "600 K": -303, "900 K": -318}, "gap_of_these_bands_eV": 7.57}, "ground_state": {"method": "r²SCAN", "program": "dft", "energy_above_hull_meV_per_atom": 0, "magnetic_order": "none"}, "notes_on_the_results": {"notes": ["The electrons are so heavy that they may hop rather than move in bands, which the calculation assumes.", "The bands are r²SCAN's, corrected by a fit to HSE06's own levels at 60 k-points. Near the edges the fit misses a point that is left out of it by about 1 meV, on average.", "The bands have a gap of 7.57 eV, against a gap of 6.10 eV in r²SCAN with spin–orbit coupling.", "Within 0.3 eV of their bottom, the conduction bands have minima at the zone-boundary point k = (0.5, 0, 0.5) (3 valleys), at Γ (one valley, 0.05 eV higher) and at Γ (one valley, 0.18 eV higher). Here k is in the reciprocal axes of the conventional cell. Valleys with a barrier of under 15 meV between them count as one.", "The highest power factor is sought among the dopings of 10¹⁷ to 10²¹ per cm³ that give the coefficient the carriers' own sign, and leave the Fermi level within 0.5 eV of the gap. At 300, 600 and 900 K it is still rising at one of those limits."]}, "run_times": {"this_property": ["r²SCAN+SOC single point with band energies, 2 runs (8 atoms, 98 k-points): 6 s (bands at 40 k-points) and 7 s (bands at 60 k-points) on 16 vCPUs (AMD EPYC).", "r²SCAN+SOC single point with band energies (8 atoms, 98 k-points, bands at 14 k-points): 7 s on 4 vCPUs (AMD EPYC).", "Gaussian-process model of a hybrid's correction to the bands, 3 runs: 1 to 2 s each on 4 vCPUs (AMD EPYC), summing to 4 s.", "HSE06+SOC single point with band energies, 2 runs (8 atoms, 4×4×4 k-mesh, light settings): 38 s (bands at 20 k-points) and 46 s (bands at 26 k-points) on 16 vCPUs (AMD EPYC).", "BoltzTraP2, band interpolation and Boltzmann transport (8 atoms, 13 bands, 60 irreducible k-points): 11 s on 4 vCPUs (AMD EPYC).", "BoltzTraP2, band interpolation and search for valleys (8 atoms, 13 bands, 60 irreducible k-points): 2 s on 4 vCPUs (AMD EPYC).", "Together these used 27 vCPU-minutes."]}}